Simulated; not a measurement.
{"formula": "Ba2BiAlS5", "space_group": "Cmc2_1", "property": "spontaneous polarisation and its reversal", "method": {"name": "r²SCAN+rVV10, by the Berry phase along a path from a relaxed non-polar structure, at 0 K", "program": "The DFT code, with our own scripts for that structure, the path, the branch and the barrier", "known_error": "In our tests on 22 ferroelectric phases, the polarisation at 0 K was typically 28% from the one measured at finite temperature and usually too high, by half or more in all five with barriers under 5 meV per atom. At worst it was 6.6 times the measured one in SrBi₂Ta₂O₉ and 3.5 times in Sn₂P₂S₆, or 1.9 and 2.3 times other published values, which we took up only after seeing those misses. No measurement tests the barrier or the field."}, "notes": ["The polarisation is the change from the reference, a non-polar structure halfway to the reversed crystal, on the one branch that the Berry phase follows over 6 points of a path from there to the crystal, which are interpolated and not relaxed. It is the charge that this route carries, and one that moves other atoms, or turns whole molecules, can give another size or the opposite sign.", "The reference was relaxed with its symmetry held, and is given with its own axes, origin and order of sites.", "The ideal field comes from the path's steepest slope of the energy against the polarisation, with the whole crystal turning over at once. Real crystals switch at far lower fields, by moving the walls between domains, if they don't break down first.", "The search went on to far references, which take a large shear, or a shift of over 1.2 Å for some atom or 0.56 Å as a root mean square.", "Of three far references that were found, DFT was given only the one that a learned potential, PET-OMat, chose after relaxing each itself. No value here is the potential's.", "References were sought only in the crystal's primitive cell. An antipolar order that needs a larger cell wasn't tried, and could lie far lower, even below the crystal.", "Where a cation has a lone pair, as Pb, Bi and Sn can, r²SCAN can greatly overstate the polar distortion, as it did in PbTiO₃ and Sn₂P₂S₆.", "Spin–orbit coupling, which the path leaves out, may narrow the gap along it, and if it closes the gap the polarisation doesn't hold.", "The remaining notes are on the crystal's structure and ground state.", "Without spin–orbit coupling, the gap in r²SCAN+rVV10 of a compound of Pb, Bi or Po can be far wider than the real one, as it is in PbTe and Bi₂Te₃.", "With spin–orbit coupling a gap in r²SCAN+rVV10 is usually too narrow, so it needn't be nearer the real one than the gap without."], "caution": "Some of these results are doubtful; see the notes after them.", "values": {"spontaneous_polarisation_μC_per_cm2": 26.0, "switching_barrier_upper_bound_meV_per_atom": 197, "polar_well_depth_upper_bound_meV_per_atom": 166, "ideal_switching_field_upper_bound_MV_per_cm": 117, "its_components_along_the_axes_μC_per_cm2": {"c": 26.0}, "quanta_between_branches_μC_per_cm2": {"c": 44.0}, "shifts_along_the_polarisation_Å": {"Ba1": 0.39, "Ba2": -0.12, "Bi": -0.21, "Al": 1.29, "S1": 0.16, "S2": -0.17, "S3": -0.06, "S4": 0.1, "S5": -0.03}, "reference_band_gap_eV": 1.17, "reference_energy_above_the_crystal_meV_per_atom": 166, "reference_structure": {"space_group": "Cmcm", "cell": {"a": 4.258, "b": 19.152, "c": 11.808}, "sites": [["Ba", "8f", 0, 0.3967, 0.0537], ["Bi", "4c", 0, 0.7319, 0.25], ["Al", "4c", 0, 0.1014, 0.25], ["S", "4a", 0, 0, 0], ["S", "4c", 0, 0.5521, 0.25], ["S", "4c", 0, 0.8626, 0.25], ["S", "8f", 0, 0.1879, 0.1054]]}}, "structure": {"cell": {"a": 4.065, "b": 17.929, "c": 13.096}, "sites": [["Ba", "4a", 0, 0.1133, 0], ["Ba", "4a", 0, 0.1317, 0.3543], ["Bi", "4a", 0, 0.2027, 0.651], ["Al", "4a", 0, 0.4491, 0.2654], ["S", "4a", 0, 0.0264, 0.6791], ["S", "4a", 0, 0.2903, 0.0091], ["S", "4a", 0, 0.3255, 0.3072], ["S", "4a", 0, 0.346, 0.6748], ["S", "4a", 0, 0.4928, 0.9143]], "relaxed_in": "r²SCAN+rVV10", "starting_structure": "a calculated one from the Alexandria database"}, "ground_state": {"method": "r²SCAN+rVV10", "program": "dft", "energy_above_hull_meV_per_atom": 33, "magnetic_order": "none"}, "notes_on_the_results": {"notes": ["The shifts of the crystal's sites run from the reference to the crystal, and are measured from the mean of the S atoms. The largest shift in any direction is 1.58 Å, of Al.", "The path has a hump, 60% of the way from the crystal to the reference. It may be far smaller or absent on a better path, and another route could be easier. Without the hump, the barrier would be the reference's own height.", "The path has a gap at every point that was calculated.", "A far one, in space group C2/c, lies 248 meV per atom above the crystal. It gives no polarisation, since it has no gap, or one under 0.15 eV, in r²SCAN+rVV10 (whose gaps are usually too narrow).", "The remaining notes are on the crystal's structure and ground state.", "The crystal lies 33 meV per atom above another structure of this formula, one built by analogy with a form of Ba₂BiGaS₅, in space group Pnma."]}, "run_times": {"this_property": ["r²SCAN+rVV10 relaxation, 4 runs (18 atoms): from 6 s (20 k-points, 2 steps) to 23 s (80 k-points, 5 steps) on 16 vCPUs, summing to 66 s.", "r²SCAN+rVV10 single point, 2 runs (18 atoms): 5 s (80 k-points) and 25 s (240 k-points) on 16 vCPUs.", "r²SCAN+rVV10 single point with band energies (18 atoms, 20 k-points, bands at 48 k-points): 21 s on 16 vCPUs (Intel Xeon).", "r²SCAN+rVV10 single point with band energies (18 atoms, 20 k-points, bands at 9 k-points): 31 s on 4 vCPUs (Intel Xeon).", "r²SCAN+rVV10 single point with Berry-phase polarisation, 6 runs (18 atoms, 108 k-points): 12 to 23 s each on 16 vCPUs (Intel Xeon), summing to 1.8 min.", "The learned potential PET-OMat, screening of polarisation-switching paths (18 atoms, 3 paths): 32 s on 4 vCPUs (AMD EPYC).", "Together these used 64 vCPU-minutes."]}}